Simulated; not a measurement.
{"formula": "CdAt2", "space_group": "P-3m1", "property": "spin–orbit splittings at the band edges", "method": {"name": "r²SCAN with spin–orbit coupling", "program": "dft", "known_error": "In our tests on 11 semiconductors with no atom heavier than tellurium, r²SCAN's split-off energies were typically 5% under the measured ones (in Carrier and Wei, arXiv:cond-mat/0403409), while its gaps are usually too narrow, and its spin splittings have had only one test against measurement (Sakano et al., arXiv:1205.3005)."}, "notes": ["The bands, and so the gap, were made self-consistent with spin–orbit coupling, with no atom moved.", "The crystal has an inversion, which with time reversal keeps every level twofold, so no band's spins are split.", "The remaining notes are on the crystal's structure and ground state.", "Nearly all the compounds of At from which the hull is built are copies of like elements' compounds, so a missing competing phase is likelier than usual.", "Spin–orbit coupling, left out unless a result names it, is strong in At. In our r²SCAN tests it raised four astatides' formation energies by 0.2 eV per At atom, lowered KAtF₄'s by as much, and narrowed the astatides' gaps by up to 0.9 eV.", "The gap in r²SCAN+rVV10 is typically 20 to 30% too narrow, by our tests.", "With spin–orbit coupling a gap in r²SCAN+rVV10 is usually too narrow, so it needn't be nearer the real one than the gap without."], "structure": {"cell": {"a": 4.35, "c": 7.065}, "sites": [["Cd", "1a", 0, 0, 0], ["At", "2d", "1/3", "2/3", 0.2534]], "relaxed_in": "r²SCAN+rVV10", "starting_structure": "a guess, made by putting other elements into another crystal's structure, with its cell estimated from like compounds, by learned potentials and a fit to DFT's volumes"}, "values": {"r²SCAN_gap_without_the_coupling_eV": 1.86, "r²SCAN_gap_with_the_coupling_eV": 1.06, "valence_top_at": "A", "conduction_bottom_at": "Γ", "valence_spin_splitting_meV": 0, "valence_spin_splitting_coefficient_α_eV_Å": 0, "conduction_spin_splitting_meV": 0, "conduction_spin_splitting_coefficient_α_eV_Å": 0}, "ground_state": {"method": "r²SCAN+rVV10", "program": "dft", "energy_above_hull_meV_per_atom": 0, "magnetic_order": "none"}, "notes_on_the_results": {"notes": ["Without the coupling, neither edge is a threefold level that lies clear of the other bands, so no split-off energy is given."]}, "run_times": {"this_property": ["r²SCAN single point, 2 runs (3 atoms): 4 s (108 k-points) and 9 s (450 k-points) on 4 vCPUs (Intel Xeon).", "r²SCAN single point with band energies, 3 runs (3 atoms, 108 k-points): from 5 s (bands at 25 k-points) to 7 s (bands at 68 k-points) on 4 vCPUs (Intel Xeon), summing to 17 s.", "r²SCAN+SOC single point with band energies (3 atoms, 108 k-points, with a search for the band edges over many further k-points): 51 s on 16 vCPUs (Intel Xeon).", "Together these used 16 vCPU-minutes."]}}